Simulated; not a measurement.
{"formula": "GeS2", "space_group": "I-42d", "property": "point defect", "of": {"defect": "F on S's site"}, "method": {"name": "r²SCAN supercell at one k-point, searched from several starting structures in PBEsol, corrected for its size, and set against HSE06's band edges", "program": "VASP 6.6.1, with our DFT code for the band edges and the permittivity, and pydefect 0.10.1 for the correction", "known_error": "Twenty donors' levels were 0.15 eV from measured ones on average, but the seven deeper than 0.1 eV were 0.4 off and the worst 1.4; formation energies were 0.5 eV off for Schottky and Frenkel pairs, nearly all in halides, and a like calculation of neutral oxygen vacancies was 0.8 eV off."}, "notes": ["Charges from +1 to −1 were calculated, in a supercell of 48 atoms whose images lie 11.4 Å apart. There, at one mean-value k-point, away from Γ, VASP relaxed eight defect structures with PBEsol, and then, with r²SCAN, the best at each charge that the defect held. A relaxation stops, often at its first step in the second functional, once it is predicted to gain under 4 meV more in the first or 8 meV in the second, and that gain is counted. One that runs out of steps may have up to 50 meV left. The size correction (after Kumagai and Oba) uses a static permittivity of 7.5 to 9.0 by axis.", "The remaining notes are on the crystal's structure and ground state.", "The measured crystal that matches it was made under high pressure, and may be only metastable at normal pressure.", "A real form can lie above another if it is made at high pressure or temperature. DFT can also misrank two forms, as r²SCAN puts rutile above anatase, and hcp Co above bcc.", "The gap in r²SCAN is typically 20 to 30% too narrow, by our tests."], "caution": "Some of these results are doubtful; see the notes after them.", "values": {"host_band_gap_eV": 3.7, "stable_charges": [1, 0, -1], "transition_levels": [{"charges": "+1/0", "above_valence_band_eV": 1.81, "below_conduction_band_eV": 1.89}, {"charges": "0/-1", "above_valence_band_eV": 1.98, "below_conduction_band_eV": 1.72}], "formation_energy_with_fermi_level_at_valence_band_top_eV": {"+1": -0.6, "0": 1.21, "-1": 3.19}, "formation_energy_with_fermi_level_in_mid_gap_eV": 1.21, "growth_for_these_energies": {"favours_the_defect": "most", "chemical_potentials_from_elements_at_0_K_eV": {"F": -3.28, "S": -0.59}, "in_equilibrium_with": ["elemental Ge", "solid Ge₅F₁₂ from the Materials Project"]}, "unpaired_electrons": {"+1": 0, "0": 1, "-1": 0}, "capture_of_a_carrier": {"charge_before": 1, "captures": "electron", "zero_phonon_line_eV": 1.89, "relaxation_energy_eV": 1.16, "mean_phonon_energy_meV": 20, "huang_rhys_factor": 58.7, "classical_barrier_to_nonradiative_capture_eV": 0.11, "emission_peak_if_radiative_eV": 0.72, "emission_width_at_300_K_eV": 0.59}}, "structure": {"cell": {"a": 5.676, "c": 9.018}, "sites": [["Ge", "4a", 0, 0, 0], ["S", "8d", 0.2283, 0.25, 0.125]], "relaxed_in": "r²SCAN", "starting_structure": "a measured one from the Crystallography Open Database"}, "ground_state": {"method": "r²SCAN", "program": "our DFT code", "energy_above_hull_meV_per_atom": 7, "magnetic_order": "none"}, "notes_on_the_results": {"notes": ["Aligned by the mean electrostatic potential, HSE06's valence-band top lies 0.39 eV below r²SCAN's, and its conduction-band bottom 0.32 eV above r²SCAN's, whose gap is 2.98 eV with the supercell's settings. Unless it is said below, a deep level stays put while those edges move, so its depth changes by that edge's shift.", "At a charge of +1, it has 2 Ge at 1.99 Å, where S had 2 Ge at 2.23 Å, and lies 0.8 Å off the site. At a charge of 0, with one unpaired electron and 63% of the atoms' spin on one Ge and one S, it has 1 Ge at 1.79 Å, where S had 2 Ge at 2.23 Å (of which 1 Ge is now 2.62 Å away), and lies 0.7 Å off the site. At a charge of −1, it has 1 Ge at 1.77 Å, where S had 2 Ge at 2.23 Å (of which 1 Ge is now 2.76 Å away), and lies 1.0 Å off the site.", "At a charge of +1 the defect can capture an electron from the conduction-band bottom, which frees 1.89 eV. The atoms then move, by 7.5 amu^½ Å in mass-weighted distance, and give 1.16 eV to phonons, so the emission peaks at 0.72 eV. Of that relaxation, 0.10 eV is the correction for the cell's size, mostly for the ions' polarisation beyond it. The motion and its forces are only those within the cell. By the forces that set off that motion, the phonons' mean energy is 20 meV, and so the Huang–Rhys factor is 59. That makes the band 0.36 eV wide at half its height in the cold, and 0.59 eV at 300 K. The two states' parabolas cross 0.11 eV up, which is the classical barrier to capture without light. Any error in HSE06's gap passes into these energies. Stiff modes rule the phonons' mean energy, so the Huang–Rhys factor is a lower bound. The electron is taken from its band's edge, though by this method it first traps itself in this crystal, by 0.43 eV, which would lower the zero-phonon line by as much. In our tests in GaN, this method's emission peaks were 0.15 to 0.9 eV too low.", "F₂ is taken as no richer than at 1000 K and 1 bar, and all else is at 0 K. With the Fermi level less than 0.60 eV above the valence-band top, or less than 0.51 eV below the conduction-band bottom, its energy is below zero, so it would form until it had pushed the Fermi level back.", "The charge 0 is stable by only 0.08 eV, which is within this method's error, so it may not be stable at all. Only the nearest neighbours are listed, so longer bonds may be left out. HSE06 often makes so wide a gap too narrow, by a few tenths of an eV or, in the widest, by over 2 eV, so levels may lie further from one edge or both than is given, and one just inside the true gap may be missed. The edges' error also passes into the formation energies of charged states, and of those with a shallow or localised carrier.", "The remaining notes are on the crystal's structure and ground state.", "Its volume ends 6% larger than in the measured structure from which it began, which is beyond the usual error.", "The crystal lies 7 meV per atom above another structure of this formula, a measured one (COD 2106673) in space group P2_1/c, whose strongest bonds, judged by their lengths, form layers."]}, "run_times": {"this_property": ["Our DFT code, r²SCAN single point (6 atoms, 75 k-points): 5 s on 4 vCPUs (AMD EPYC).", "Our DFT code, HSE06 single point with band energies (6 atoms, 75 k-points, bands at 7 k-points): 40 s on 16 vCPUs (AMD EPYC).", "Our DFT code, r²SCAN single point with band energies (6 atoms, 5×5×5 k-mesh, bands at 4 k-points): 6 s on 4 vCPUs (AMD EPYC).", "Our DFT code, r²SCAN DFPT Γ-point phonons, permittivity and Born charges with their ground state (6 atoms, 75 k-points, further k-points of its own for the field's response): 14 s on 16 vCPUs (AMD EPYC).", "pydefect, finite-size charge corrections, 8 runs: 1 to 2 s each on 4 vCPUs (AMD EPYC), summing to 12 s.", "Its runs, timed or not, include those on the perfect crystal, and any on an element, but not those behind its hull of competing phases."]}}